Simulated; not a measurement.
{"formula": "Y4CoGa3", "space_group": "Pmm2", "property": "magnetic ordering temperature, exchange couplings and magnons", "method": {"name": "r²SCAN linear response, with a classical Monte Carlo", "program": "The DFT code and UppASD 6.0.2"}, "notes": ["The spins are turned slightly, with all the electrons free to relax, and the energy is mapped on E = −Σ J e·e over pairs of unit vectors, so a positive J favours parallel spins.", "The Curie–Weiss temperature is much rougher than an ordering temperature, and can have the wrong sign where couplings compete.", "A coupling's neighbours are the number of such pairs that an atom of its first site has, on average.", "An element's sites are numbered as they come in the structure.", "The remaining notes are on the crystal's structure and ground state.", "r²SCAN puts the magnetic metals Cr, Fe and Co too low in energy beside many of their compounds, so one that has been made can seem unstable, most of all where that element is among its competing phases.", "r²SCAN can give a metal moments that are too large, or that the real one lacks, and can choose the wrong order."], "caution": "Some of these results are doubtful; see the notes after them.", "structure": {"cell": {"a": 4.121, "b": 4.157, "c": 10.808}, "sites": [["Y", "1a", 0, 0, 0], ["Y", "1b", 0, 0.5, 0.2944], ["Y", "1c", 0.5, 0, 0.5168], ["Y", "1d", 0.5, 0.5, 0.7908], ["Co", "1a", 0, 0, 0.7145], ["Ga", "1b", 0, 0.5, 0.5828], ["Ga", "1c", 0.5, 0, 0.2242], ["Ga", "1d", 0.5, 0.5, 0.0795]], "relaxed_in": "r²SCAN", "starting_structure": "a calculated one from the Alexandria database"}, "values": {"curie_temperature_K": 284, "mean_field_temperature_K": 474, "curie_weiss_temperature_K": 474, "model_keeps_the_order": true, "magnon_bandwidth_meV": 452, "mean_spins_with_what_they_induce_μB": {"Co": 1.04}, "chief_couplings": [{"pair": "Co–Co", "distance_Å": 4.12, "neighbours": 2, "J_meV": 25.9}, {"pair": "Co–Co", "distance_Å": 4.16, "neighbours": 2, "J_meV": 27.9}, {"pair": "Co–Co", "distance_Å": 5.85, "neighbours": 4, "J_meV": 1.3}, {"pair": "Co–Co", "distance_Å": 8.31, "neighbours": 2, "J_meV": -1.3}, {"pair": "Co–Co", "distance_Å": 9.23, "neighbours": 4, "J_meV": -0.7}, {"pair": "Co–Co", "distance_Å": 9.28, "neighbours": 4, "J_meV": 2.1}, {"pair": "Co–Co", "distance_Å": 11.57, "neighbours": 4, "J_meV": -0.25}, {"pair": "Co–Co", "distance_Å": 11.57, "neighbours": 4, "J_meV": 0.24}]}, "ground_state": {"method": "r²SCAN", "program": "dft", "energy_above_hull_meV_per_atom": 69, "magnetic_order": "ferromagnetic"}, "notes_on_the_results": {"notes": ["In this calculation it is a metal. The moments on Y3 (0.12 μB) and Y4 (0.24 μB) count as induced, and not as spins. Induced moments are by Hirshfeld's partitioning.", "All of one atom's couplings add up to: Co +123 meV. The model fades them out between 12 and 24 Å, and each sum is of the faded ones, though the chief couplings are given whole.", "In the model this order is stable against every small turn, so no spiral, canting or other order lies lower.", "In one direction its order has next to no stiffness, since its layers or chains are hardly coupled or since couplings cancel, and a lone layer or chain of such spins never quite orders. So the Monte Carlo's figure is only an estimate: the temperature at which the order spreads across the finite sample that was simulated, or across one of its layers. Whether and where the real crystal orders would depend on its anisotropy and on quantum fluctuations, which are left out.", "The magnons are from linear spin-wave theory without anisotropy, and the stiffness D of ħω = Dq² is 688 meV Å², the geometric mean of three principal values that run from 130 to 1600. That is an exchange stiffness A of 1.6 pJ/m. But the long waves depend too much on distant couplings for that to be given as a value. The higher magnons would be broadened by the electrons' spin flips. The model holds these small moments at a fixed size, so its magnons may be far off.", "The response is on a k-mesh of 486 points, with a smearing of 0.1 eV.", "Moments this small change their size as they turn, which the model leaves out, so the temperatures may be wrong by a factor of two or more.", "A metal's distant couplings converge slowly. In our test on 142 metals of up to 16 atoms, by the force theorem, a k-mesh 1.5 times as fine, with the couplings faded out by 36 Å, changed the mean-field temperature by a median 1%. It changed those stiffnesses and magnon speeds that we would give as values by a median 3%, and one in ten by over 14%, and it reversed the order's stability against small turns in 9 of the metals."]}, "run_times": {"this_property": ["r²SCAN single point (8 atoms, 80 k-points, spin-polarised, light settings): 22 s on 4 vCPUs (AMD EPYC).", "r²SCAN single point with exchange couplings (8 atoms, 486 k-points, spin-polarised): 20 min on 16 vCPUs (Intel Xeon).", "UppASD, classical Heisenberg Monte Carlo temperature scan with the model's ground state and spin waves (1 spin and 160 couplings per cell, supercells of some thousands of spins): 4.1 min on 2 vCPUs (AMD EPYC).", "Together these used 5.5 vCPU-hours."]}}